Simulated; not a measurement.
{"formula": "YCuS2", "space_group": "P2/m", "property": "refractive index and optical absorption", "method": {"name": "r²SCAN by independent particles, moved to HSE06's gap, without excitons, local fields, phonons or spin–orbit coupling", "program": "dft", "known_error": "In our tests on 54 crystals with direct gaps over 1.2 eV, it missed the refractive index measured below the gap by 3% on average, while Abbe numbers were about a quarter too high, and absorption near the edge was often only half the measured."}, "notes": ["The onsets share the error of HSE06's gap. In our tests on 80 compounds of Cu or Ag, HSE06 missed the measured gap by 0.35 eV on average, and was usually too narrow.", "Coordinates of k are in the reciprocal axes of the conventional cell.", "The remaining notes are on the crystal's structure and ground state.", "r²SCAN puts Cu's and Ag's filled d levels too high, so such a compound's gap is typically 0.6 to 1.1 eV too narrow, and can close."], "caution": "The crystal's structure or ground state is in some doubt; see the notes after the results.", "values": {"refractive_index_at_long_wavelengths": 2.64, "electronic_permittivity": 6.98, "refractive_index_at_589_nm": 2.91, "refractive_index_at_589_nm_by_polarisation": {"at 7° from c": 2.82, "along b": 2.92, "nearly perpendicular to the bc plane": 2.99}, "birefringence_at_long_wavelengths": 0.09, "birefringence_at_589_nm": 0.167, "abbe_number": null, "onset_of_direct_absorption_at_1_per_μm_eV": 2.52, "onset_above_band_gap_eV": 0.41, "onset_of_direct_absorption_at_10_per_μm_eV": 2.84, "direct_absorption_at_589_nm_per_μm": 0, "efficiency_of_an_ideal_solar_cell_0.5_μm_thick_by_direct_absorption_percent": 9.8}, "structure": {"cell": {"a": 6.16, "b": 3.905, "c": 6.794, "beta": 90.45}, "sites": [["Y", "1a", 0, 0, 0], ["Y", "1f", 0, 0.5, 0.5], ["Cu", "2m", 0.3752, 0, 0.327], ["S", "2m", 0.2502, 0, 0.6645], ["S", "2n", 0.2521, 0.5, 0.1719]], "relaxed_in": "r²SCAN", "starting_structure": "a calculated one from the Alexandria database"}, "ground_state": {"method": "r²SCAN", "program": "dft", "energy_above_hull_meV_per_atom": 7, "magnetic_order": "none"}, "notes_on_the_results": {"notes": ["Every transition is moved up by 0.75 eV, which makes the least direct gap 2.48 eV, as in HSE06. The band gap in HSE06 is 2.11 eV, and without phonons nothing is absorbed between the two.", "The transition across r²SCAN's least direct gap, at the zone-boundary point k = (0.5, 0.5, −0.5), is allowed: its Kane energy 2|p|²/m is 1.50 eV, as a mean over polarisations.", "Some polarisation reaches 1 per μm at 2.48 eV, and at 2.69 eV all of them do, a spread of 0.21 eV. The first polarisation lies at 33° from a and the last at 29° from c, 86° apart.", "Up to 9 eV, the mean ε₂, smoothed by 0.1 eV, has peaks of 8.8 at 3.7 eV and 7.5 at 5.3 eV.", "The mean index rises by 0.3759 from 656 to 486 nm, for an Abbe number of 5.1, which doesn't count, since the crystal absorbs at or near those wavelengths.", "Sunlight (AM1.5G) offers 12.3 mA/cm² above the band gap of 2.11 eV, of which a film 500 nm thick on a mirror, with no reflection at its front, absorbs 6.0 by direct transitions. With only the radiative loss of a perfect absorber with that gap, a film's efficiency would be 9.8%. With so indirect a gap a real film also absorbs with a phonon's help, as silicon does, and could be far more efficient.", "The remaining notes are on the crystal's structure and ground state.", "The crystal lies 7 meV per atom above another structure of this formula, one from the Materials Project in space group Pnma."]}, "run_times": {"this_property": ["HSE06 single point with band energies (8 atoms, 96 k-points, bands at 5 k-points): 22 s on 16 vCPUs (AMD EPYC).", "r²SCAN single point with independent-particle optics (8 atoms, 96 k-points, 84 bands, k·p interpolation between the k-points): 33 s on 4 vCPUs (AMD EPYC).", "r²SCAN single point with independent-particle optics (8 atoms, 96 k-points, 1 k-point for the optics, 24 empty bands): 11 s on 4 vCPUs (AMD EPYC).", "Together these used 8.8 vCPU-minutes."]}}